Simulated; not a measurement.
{"formula": "YPd2In", "space_group": "P6_3/mmc", "property": "electric field gradients and quadrupole couplings", "method": {"name": "r²SCAN", "program": "our DFT code", "known_error": "In our tests on 74 crystals, 83 quadrupole couplings of various elements lay typically 10% from the measured ones, and within 25% four times in five, though small ones can be far off."}, "notes": ["The gradients are for atoms at rest. Vzz is the tensor's principal value of largest size. A coupling is the size of eQVzz/h, for the isotope's tabulated quadrupole moment Q (Stone, IAEA, INDC(NDS)-0833, 2021).", "Spin–orbit coupling is left out, which can move the gradients at and beside In. In our tests it moved some heavy elements' by next to nothing, and Bi's in Bi₂Se₃ by over half.", "The gradient at Pd is what is left of large parts that cancel. In our repeats of gradients over 0.3 × 10²¹ V/m² that passed our other checks, our DFT code's and VASP's sizes differed by over a quarter at 3 of 36 sites of Pd and 12 of 55 of Pt."], "caution": "Some of these results are doubtful; see the notes after them.", "structure": {"cell": {"a": 4.575, "c": 8.913}, "sites": [["Y", "2c", "1/3", "2/3", 0.25], ["Pd", "4f", "1/3", "2/3", 0.5856], ["In", "2a", 0, 0, 0]], "relaxed_in": "r²SCAN", "starting_structure": "a calculated one from the Alexandria database"}, "values": {"sites": {"Y": {"Vzz_1e21_V_per_m2": -4.57, "asymmetry": 0.0}, "Pd": {"Vzz_1e21_V_per_m2": -1.23, "asymmetry": 0.0, "isotope": "105Pd", "quadrupole_coupling_size_MHz": 19.6, "highest_NQR_line_MHz": 5.88}, "In": {"Vzz_1e21_V_per_m2": 17.5, "asymmetry": 0.0, "Vzz_axis": "along c", "isotope": "115In", "quadrupole_coupling_size_MHz": 326, "highest_NQR_line_MHz": 54.4}}}, "ground_state": {"method": "r²SCAN", "program": "our DFT code", "energy_above_hull_meV_per_atom": 0, "magnetic_order": "none"}, "notes_on_the_results": {"notes": ["By Löwdin's projections, In's p orbital along the axis of Vzz holds 0.66 electrons, and the two across it 0.82 each on average. These counts move charge from anions to cations, so they compare only between sites with like neighbours, and to about 0.03 electron. In our tests an imbalance of under 0.2 electron followed the gradient poorly.", "At Y and Pd, a coarser mesh of k-points may change the gradient by up to a quarter, or by 0.04 × 10²¹ V/m² where it is small."]}, "run_times": {"this_property": ["Our DFT code, r²SCAN single point with electric field gradients (8 atoms, 2,916 k-points): 10 s on 16 vCPUs (AMD EPYC).", "Our DFT code, r²SCAN single point with electric field gradients (8 atoms, 1,372 k-points): 11 s on 4 vCPUs (AMD EPYC).", "Our DFT code, r²SCAN single point (8 atoms, 726 k-points): 14 s on 4 vCPUs (AMD EPYC).", "Together these used 4.3 vCPU-minutes."]}}